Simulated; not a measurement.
{"formula": "Zr2VAg", "space_group": "P4/mmm", "property": "optical response and colour of a metal", "method": {"name": "r²SCAN", "program": "dft", "known_error": "In our tests on 21 metals, its reflectance near 633 nm missed the measured one by 4 percentage points in the median, but by 19 to 28 in copper, TiN and AuAl₂, and in an earlier test by 38 in VN."}, "notes": ["The spectrum is that of independent particles, without local fields or spin–orbit coupling. The free electrons' damping isn't calculated, but taken as 0.1 eV. The transitions between bands are smeared by 0.1 eV, and their lifetimes, which would smooth peaks and dips, are left out.", "A reflectance is a flat surface's at normal incidence, and the colour is that of its mirror reflection in daylight. They and ε are means over polarisations. The film is free-standing and has that mean ε, and the sunlight is AM1.5G. The sphere is far smaller than the wavelength, and a value for a range is a mean over photon energy. The dip is the lowest clear local minimum from 390 to 750 nm, and its place is only rough.", "r²SCAN puts the filled d bands of Ag too high, so any transitions from them begin too low, in a true metal by some tenths of an eV. These are the figures of the magnetic order that is given, and can change much with that order. The plasma energy and colour can be far off if the moments are false.", "The lowest plasmon is taken as the first energy at which ε₁ rises through zero with an ε₂ under 2, or under 5 if that zero is sharp. The strongest peak of energy loss can lie far higher. Over 8 eV ε₁ often grazes zero, so the plasmon can be many eV wide, and another zero could have counted. Its energy hasn't been tested against measurement.", "The remaining notes are on the crystal's structure and ground state.", "r²SCAN can give a metal moments that are too large, or that the real one lacks, and can choose the wrong order."], "values": {"unscreened_plasma_energy_of_free_electrons_eV": 3.23, "least_unscreened_plasma_energy_over_polarisations_eV": 2.48, "polarisation_of_plasmon_and_onset": "across c", "lowest_plasmon_eV": 13.1, "interband_onset_eV": null, "reflectance_percent": {"450 nm": 50, "550 nm": 50, "633 nm": 55, "650 nm": 56}, "permittivity_at_633_nm": {"ε1": -0.71, "ε2": 21}, "dip_in_reflectance": {"wavelength_nm": 500, "reflectance_percent": 49}, "interband_ε2": {"0.5 eV": 72, "0.75 eV": 46, "1 eV": 31, "1.25 eV": 25, "1.5 eV": 23, "2 eV": 20, "3 eV": 18, "5 eV": 7.9}, "plasmonic_quality_−ε1/ε2_at_633_nm": 0.03, "colour_CIELAB": {"L*": 77, "a*": 3, "b*": 1, "C*": 3}, "sunlight_absorbed_by_an_opaque_piece_percent": 44, "daylight_through_a_10_nm_film_percent": 24, "width_of_hyperbolic_range_eV": 0.0, "absorption_of_a_small_sphere_in_water_um2_per_um3": {"400 to 700 nm": 13, "700 to 1350 nm": 5.3}, "mean_interband_ε2_from_800_to_2500_nm": 36}, "structure": {"cell": {"a": 3.319, "c": 7.115}, "sites": [["Zr", "2g", 0, 0, 0.2338], ["V", "1c", 0.5, 0.5, 0], ["Ag", "1d", 0.5, 0.5, 0.5]], "relaxed_in": "r²SCAN", "starting_structure": "a calculated one from the Alexandria database"}, "ground_state": {"method": "r²SCAN", "program": "dft", "energy_above_hull_meV_per_atom": 51, "magnetic_order": "antiferromagnetic"}, "notes_on_the_results": {"notes": ["The free electrons' plasma energy is 3.23 eV (3.5 across c and 2.5 along c). The plasmon is given for light polarised across c, where the crystal conducts best. That polarisation's ε₁ first rises through zero at 1.07 eV, but with an ε₂ of 31 that is too damped to count as a plasmon. The lowest zero that is sharp, or has little loss, is the plasmon at 13.10 eV.", "Up to 8 eV, the mean ε₂ of the transitions between bands has a local peak of 5.6 at 7.1 eV. For light polarised across c, the ε₂ of the transitions between bands is already over 1 at 0.3 eV, the lowest energy that is looked at, so no onset is given. A clear window, in which it stays under 1 just above the plasmon, is looked for only where the plasmon lies under 5 eV.", "The absorption of a small sphere of it in water has no strong, clear peak between 0.5 and 5 eV, but rises to 70 μm² per μm³ by 5 eV. The sphere's plasmon needs ε₁ near −3.5 and a small ε₂.", "From 3.01 eV to 3.41 eV, ε₁ is negative for one polarisation and positive for another, and that is the widest of several such stretches. But to count as hyperbolic it has to be larger in size than ε₂ in both, and no such range is 0.05 eV wide. Within that stretch it comes nearest at 3.16 eV, where ε is −1.6 + 18i across c and 1.3 + 16i along c."]}, "run_times": {"this_property": ["r²SCAN single point with independent-particle optics (8 atoms, 1,350 k-points, 134 bands, k·p interpolation between the k-points, spin-polarised): 48 s on 16 vCPUs (AMD EPYC)."]}}